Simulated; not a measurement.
{"formula": "Ba2SrTi3O9", "space_group": "Cmm2", "property": "second-order optical susceptibility", "method": {"name": "r²SCAN perturbation theory to third order, for the electrons at low frequency with the ions held", "program": "The DFT code, with our own scripts for the figures over directions", "known_error": "In our tests on 17 crystals with gaps over 1.5 eV in r²SCAN, a main entry was typically 15% from the one measured with infrared light and at worst 3 times it, in NaNO₂, and small entries were far rougher."}, "notes": ["The response has local fields but no excitons, and keeps r²SCAN's own gap, which is about 2.2 eV on its k-mesh, though a mesh can miss the band edges.", "d is half of χ⁽²⁾, in Voigt's notation with x, y and z along a, b and c. Symmetry, and Kleinman's at low frequency, gives the entries that aren't listed, and all change sign in the inverted crystal.", "A powder's d is Kurtz and Perry's root mean square over orientations, which ignores phase matching. The largest d is a size, without its sign.", "Miller's ratio is the powder's d over the cube of the mean linear susceptibility.", "The remaining notes are on the crystal's structure and ground state.", "The gap in r²SCAN is typically 20 to 30% too narrow, by our tests."], "caution": "Some of these results are doubtful; see the notes after them.", "structure": {"cell": {"a": 5.593, "b": 16.755, "c": 4.038}, "sites": [["Ba", "4e", 0, 0.333, 0], ["Sr", "2a", 0, 0, 0.0118], ["Ti", "2b", 0, 0.5, 0.5161], ["Ti", "4e", 0, 0.1647, 0.5159], ["O", "2b", 0, 0.5, 0.971], ["O", "4c", 0.25, 0.25, 0.4844], ["O", "4e", 0, 0.1629, 0.9717], ["O", "8f", 0.2469, 0.0817, 0.4788]], "relaxed_in": "r²SCAN", "starting_structure": "a calculated one from the Materials Project"}, "values": {"powder_d_pm_per_V": 11.8, "largest_d_with_pump_and_harmonic_polarised_alike_pm_per_V": 14.3, "light_polarised_for_that_d": "at θ = 42° from z, at any φ", "d_pm_per_V": {"d33": -11.4, "d31": -9.61, "d32": -9.59}, "refractive_indices_for_light_polarised": {"along a": 2.385, "along b": 2.383, "along c": 2.265}, "miller_ratio_pm_per_V": 0.13}, "ground_state": {"method": "r²SCAN", "program": "dft", "energy_above_hull_meV_per_atom": 6, "magnetic_order": "none"}, "notes_on_the_results": {"notes": ["A vibration at Γ is imaginary, at 112i cm⁻¹, so in r²SCAN the crystal would distort, unless zero-point motion or heat holds it. The values are for the structure as it stands."]}, "run_times": {"this_property": ["r²SCAN DFPT Raman tensors and χ⁽²⁾ with their ground state (15 atoms, 96 k-points, 288-point k-mesh for the density and further k-points of its own for the field's response): 3.0 min on 16 vCPUs (Intel Xeon)."]}}